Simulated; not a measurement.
{"formula": "Ge3N4", "space_group": "P31c", "property": "dielectric response", "method": {"name": "r²SCAN perturbation theory, at 0 K", "program": "dft", "known_error": "In our tests against measurements, in r²SCAN, electronic permittivities of main-group and closed-shell compounds were typically 4% too high (65 crystals), and static ones under 20 were 4% off (85, mostly measured at room temperature)."}, "notes": ["The indices and the reflectance, at normal incidence, hold well below the gap and above the vibrations, and the polarisability is by Clausius and Mossotti's relation. A single permittivity is a mean over directions, and the single index and the reflectance follow from the mean electronic permittivity. The principal indices are listed lowest first, and the birefringence is their spread.", "Tensors have x along a and y in the plane of a and b, and a Born tensor is that of the atom at its site's listed position, with a row for each direction of the field. An element's sites are numbered in the structure's order.", "The listed frequencies are harmonic, at Γ and transverse, with each degenerate set given once. Stability away from Γ wasn't calculated.", "The static permittivity is for a cell that keeps its shape, so it leaves out any part from a piezoelectric strain.", "The remaining notes are on the crystal's structure and ground state.", "The gap in r²SCAN is typically 20 to 30% too narrow, by our tests."], "structure": {"cell": {"a": 8.215, "c": 5.939}, "sites": [["Ge", "6c", 0.0823, 0.5115, 0], ["Ge", "6c", 0.0859, 0.8326, 0.2963], ["N", "2a", 0, 0, 0.2971], ["N", "2b", "1/3", "2/3", 0.9391], ["N", "6c", 0.0032, 0.6835, 0.0427], ["N", "6c", 0.0447, 0.3885, 0.2722]], "relaxed_in": "r²SCAN", "starting_structure": "a calculated one from the Materials Project"}, "values": {"static_permittivity": 9.16, "electronic_permittivity": 4.78, "ionic_permittivity": 4.38, "refractive_index": 2.19, "principal_refractive_indices": [2.18, 2.19, 2.19], "birefringence": 0.011, "reflectance_below_the_gap": 0.139, "electronic_polarisability_Å3_per_formula_unit": 11.6, "static_permittivity_tensor": [[9.23, 0, 0], [0, 9.23, 0], [0, 0, 9.04]], "electronic_permittivity_tensor": [[4.8, 0, 0], [0, 4.8, 0], [0, 0, 4.75]], "born_charges_e": [{"site": "Ge1", "mean": 3.36, "tensor": [[3.12, 0.13, 0.07], [-0.09, 3.66, 0.09], [0.29, 0.19, 3.3]]}, {"site": "Ge2", "mean": 3.4, "tensor": [[3.42, 0.08, -0.52], [0.03, 3.36, -0.32], [-0.13, -0.11, 3.41]]}, {"site": "N1", "mean": -2.54, "tensor": [[-3.0, -0.09, 0], [0.09, -3.0, 0], [0, 0, -1.63]]}, {"site": "N2", "mean": -2.43, "tensor": [[-2.91, -0.09, 0], [0.09, -2.91, 0], [0, 0, -1.47]]}, {"site": "N3", "mean": -2.56, "tensor": [[-2.46, 0.56, -0.41], [0.48, -2.34, -0.37], [-0.43, -0.31, -2.89]]}, {"site": "N4", "mean": -2.54, "tensor": [[-2.69, 0.62, 0.41], [0.63, -2.14, 0.44], [0.44, 0.33, -2.79]]}], "infrared_active_frequencies_cm-1": [118, 130, 141, 161, 164, 183, 203, 206, 210, 220, 237, 256, 263, 279, 299, 315, 338, 350, 359, 367, 390, 400, 405, 423, 725, 733, 746, 761, 765, 779, 787, 795, 805, 823, 823, 842, 871, 874, 883, 900], "permittivity_that_each_adds": [0.0, 0.0, 0.01, 0.03, 0.0, 0.01, 0.0, 0.18, 0.07, 0.17, 0.21, 0.01, 0.07, 0.06, 0.41, 0.58, 0.0, 0.1, 0.02, 0.03, 0.05, 0.0, 0.05, 0.13, 1.09, 0.54, 0.11, 0.09, 0.18, 0.0, 0.03, 0.0, 0.07, 0.0, 0.06, 0.0, 0.0, 0.0, 0.0, 0.0], "other_optical_frequencies_cm-1": [171, 206, 216, 288, 309, 316, 359, 413, 436, 456, 792, 803, 857, 889], "highest_polar_longitudinal_frequency_cm-1": 909}, "measured": ["Measured on Ge3N4 (Fd-3m): highest zone-centre phonon 854 cm⁻¹ (polycrystal, Raman).", "Measured on Ge3N4 (Fd-3m): highest zone-centre phonon 856 cm⁻¹ (powder, Raman spectroscopy).", "Measured on Ge3N4 (Fd-3m): refractive index 2.4 (Brillouin scattering combined with laser ultrasonics).", "Measured on Ge3N4 (amorphous): static permittivity 8 (CVD film).", "Measured on Ge3N4 (phase not stated): static permittivity 6.5 (film).", "Measured on Ge3N4 (amorphous): static permittivity 8 (film, vapor deposited, average over growth temperatures)."], "ground_state": {"method": "r²SCAN", "program": "dft", "energy_above_hull_meV_per_atom": 0, "magnetic_order": "none"}, "notes_on_the_results": {"notes": ["Of the 4.38 that the ions add to the mean permittivity, 1.09 comes from the vibration at 725 cm⁻¹ (kinetic energy 86% N and 14% Ge), 0.58 from that at 315 cm⁻¹ (61% N and 39% Ge) and 0.54 from that at 733 cm⁻¹ (87% N and 13% Ge). The lowest vibration that adds 0.1 or more is at 206 cm⁻¹ (80% N and 20% Ge), and adds 0.18. The polar vibrations' mean frequency, weighted by what each adds and taken over inverse squares, is 368 cm⁻¹. That leaves out those under 206 cm⁻¹, which together add only 0.06.", "The lowest optical vibration's kinetic energy is 80% Ge and 20% N, and the highest one's 96% N."]}, "run_times": {"this_property": ["r²SCAN DFPT Γ-point phonons, permittivity and Born charges with their ground state (28 atoms, 80 k-points, 96-point k-mesh for the field's response in a reduced basis): 41 min on 16 vCPUs (AMD EPYC)."]}}